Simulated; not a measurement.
{"formula": "Y2Cr2O7", "space_group": "I4_1/a", "property": "Bader charges", "method": {"name": "r²SCAN+U (U = 1 eV on Cr), with Bader's analysis of the density", "program": "our DFT code", "known_error": "In our tests on over 100 crystals, our DFT code's and VASP's mean charges of an element differed by 0.01 e in the median, and by about 0.3 e at most, in perchlorates, where our DFT code's match a calculation with all the electrons."}, "notes": ["Sites are numbered by element in the order of the structure's list, and are given only where an element's atoms differ by 0.05 e or more.", "A Bader charge is not an oxidation state: in a salt it's usually smaller, and in an alloy it also counts how the atoms share the space.", "Our own script averages the atoms' charges, and gives any maximum of the density on a bond between two like atoms of a non-metal or metalloid to those atoms.", "The remaining notes are on the crystal's structure and ground state.", "r²SCAN+U can choose the wrong magnetic order, or give one to a crystal that really has none."], "caution": "The crystal's structure or ground state is in some doubt; see the notes after the results.", "structure": {"origin_choice": 2, "cell": {"a": 7.036, "c": 9.936}, "sites": [["Y", "8c", 0, 0, 0], ["Cr", "8d", 0, 0, 0.5], ["O", "4a", 0, 0.25, 0.125], ["O", "8e", 0, 0.25, 0.422], ["O", "16f", 0.2021, 0.0471, 0.6306]], "relaxed_in": "r²SCAN+U (U = 1 eV on Cr)", "starting_structure": "a calculated one from the Alexandria database"}, "values": {"mean_charges_e": {"Y": 2.25, "Cr": 2.12, "O": -1.25}, "charges_of_unlike_sites_e": {"O1": -1.44, "O2": -1.22, "O3": -1.22}, "mean_basin_volumes_Å3": {"Y": 11.9, "Cr": 6.9, "O": 12.2}}, "ground_state": {"method": "r²SCAN+U", "program": "our DFT code", "energy_above_hull_meV_per_atom": 38, "magnetic_order": "ferromagnetic"}, "notes_on_the_results": {"notes": ["The remaining notes are on the crystal's structure and ground state.", "Learned potentials relaxed some other structures of this formula and put them higher, and DFT didn't calculate them, so one may still be lower.", "In our tests on oxides of tetravalent or pentavalent Cr, so narrow a gap in r²SCAN with a U was typically a quarter of HSE06's. So it may be several times too narrow, though the only one that we could set against measurement was too wide."]}, "run_times": {"this_property": ["Our DFT code, r²SCAN+U single point with Bader charges (22 atoms, 6×6×6 k-mesh, spin-polarised): 37 s on 16 vCPUs (AMD EPYC)."]}}